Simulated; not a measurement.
{"material": "amorphous SiO₂/largely crystalline HfO₂ with an oxide layer of 50% Ge and 50% Lu", "family": "dipole layers between amorphous silica and largely crystalline hafnia", "design": {"dopant": "Ge", "codopant": "Lu", "share": 50}, "added_cations_1e14_per_cm2": {"Ge": 3.63, "Lu": 3.63}, "method": "Learned potentials made this structure. NEP89 quenched the two films, and PET-MAD relaxed them, and then, with every mass set to 25 u, melted the middle of the stack at 5000 K, held it at 3200 K for 4.5 ps, cooled it to 1400 K in 9 ps and then to 100 K, and relaxed it. r²SCAN at 500 eV (PAW, Γ point, dipole correction) then relaxed it for up to 12 steps, towards 0.12 eV/Å. Atoms tagged 0 stayed where the potentials put them, and those tagged 2 moved as one body. The undoped stacks' and crystalline oxides' values were calculated beforehand in the DFT code, with the same PAW files. A threshold shift is the vacuum step of a blank, which is the same stack with a layer of HfO₂, less this stack's.", "check_against_measurements": "This method missed its check: for six elements, differences between mean shifts were 0.32 V off, where 0.25 was allowed and predicting no change gives 0.44. That supports a large change's direction, and not its size. The other quantities are unchecked. No measured shift was compared for Ge. No measured shift was compared for Lu.", "limits": "There is no silicon channel, gate metal or fixed charge, and the layer was put at the interface by hand. The potentials have no explicit long-range electrostatics. PET-MAD's energies favour large dipoles more than r²SCAN's do, so it probably exaggerates differences between layers. The slab's free faces can set its gap. The melt's height is fixed by an assumed volume for each oxide, which the added thickness mostly repeats.", "note": "This is one small glass. Its step scatters from glass to glass by 0.6 to 1.2 V, depending on the layer, so only the mean of many is a prediction. A state's shares are as the DFT code divides it among the atoms, and another division would give other shares.", "zero_of_the_shifts": "The blank only adds HfO₂ to HfO₂, which should shift nothing, yet its vacuum step lies 0.26 ± 0.05 V from that of the stack with no layer, for an unknown cause. So the zero of these shifts is unsure by about that much, and those from the blank were mostly more negative than the measured ones. This layer's mean shift is negative from the blank and positive from the stack with no layer, so the calculation doesn't show which way it moves a threshold.", "threshold_shift_of_all_cells_V": {"mean": -0.124, "standard_error": 0.075, "cells": 124, "mean_from_the_stack_with_no_layer": 0.142}, "r2SCAN": {"vacuum_step_hafnia_less_silica_eV": -0.382, "slab_gap_eV": 3.644, "highest_filled_state_shares": {"O": 0.95, "Si": 0.0, "Hf": 0.05, "Lu": 0.0, "Ge": 0.0}, "lowest_empty_state_shares": {"O": 0.61, "Si": 0.05, "Hf": 0.15, "Lu": 0.03, "Ge": 0.15}, "threshold_shift_V": -1.21, "largest_force_left_eV_per_angstrom": 0.054, "dopants": {"Ge": {"effective_coordination_number": 3.93, "oxygen_bond_angstrom": 1.756, "share_of_its_oxygens_on_Si": 0.2, "share_of_its_oxygens_on_Hf": 0.67}, "Lu": {"effective_coordination_number": 5.3, "oxygen_bond_angstrom": 2.209, "share_of_its_oxygens_on_Si": 0.28, "share_of_its_oxygens_on_Hf": 0.67}}, "Si_O_Si_bridges": 43, "oxygens_on_one_Si": 10, "O_O_bonds": 0}, "structure_from_the_learned_potentials": {"cell_angstrom": [10.5, 10.5, 29.0], "elements": "O O O Si O Si O Si O O O Si Si O Si O Si O O Si O O O Si Si O O O Si Si O Si O Si O Si O Si O Si O O Si O Si O O O O Si O O O O O O O O O O Si O Si O Si O O O O O Si O O O O O Hf O Hf Hf Hf Hf O O O O Hf O O Hf O O Hf O O Hf O O Hf O O O Hf O O O O Hf O Hf Hf O O O Hf O Hf O Hf O Hf O O Hf O O O O O O O O O O Hf Hf O Hf O Hf O O Hf O O Lu O O O O Ge Lu Lu Lu O Ge O O Ge O O O O Ge O O", "tags": "0001011001011100000101101101110001101010100110110100101011000011010100011111211122112121222222122211211121212212221112121112222121121121221221121111111111111111111111", "positions_angstrom": [[5.747, 2.725, 7.568], [1.735, 3.892, 5.599], [0.318, 4.396, 7.746], [6.284, 3.01, 9.067], [6.294, 5.914, 7.428], [3.779, 4.585, 10.331], [4.374, 6.07, 10.659], [0.259, 4.372, 6.118], [9.318, 0.576, 5.338], [5.373, 1.16, 12.415], [5.131, 6.697, 5.332], [10.211, 8.696, 11.676], [1.078, 4.924, 9.068], [4.04, 7.803, 12.589], [8.843, 1.992, 5.998], [10.344, 5.91, 5.715], [7.461, 5.685, 8.53], [9.013, 8.357, 5.978], [1.593, 8.544, 7.702], [4.937, 7.444, 11.276], [6.5, 4.325, 5.377], [5.208, 8.658, 10.147], [10.443, 10.195, 12.333], [5.953, 2.95, 5.979], [1.374, 8.027, 9.208], [6.374, 7.327, 12.016], [3.918, 0.04, 8.564], [0.483, 4.199, 10.389], [1.28, 3.692, 11.728], [4.094, 8.915, 8.946], [9.634, 3.344, 5.508], [9.035, 6.769, 6.18], [1.346, 0.962, 8.37], [4.526, 8.184, 14.077], [2.885, 3.976, 11.565], [6.416, 5.857, 5.799], [0.369, 8.782, 10.209], [2.049, 9.017, 6.219], [6.793, 1.698, 9.776], [10.226, 0.905, 8.401], [7.359, 6.579, 9.85], [4.352, 7.884, 7.671], [3.193, 3.701, 6.327], [0.868, 6.515, 9.19], [7.803, 7.013, 11.337], [0.735, 9.336, 5.362], [2.84, 8.329, 9.817], [5.044, 3.697, 9.902], [9.304, 1.963, 7.567], [5.68, 0.534, 13.844], [8.743, 6.346, 7.752], [9.842, 10.011, 7.674], [3.264, 7.974, 15.096], [4.4, 3.028, 5.414], [8.793, 1.523, 12.277], [3.531, 5.275, 6.808], [2.682, 4.692, 9.138], [5.489, 1.462, 15.194], [7.236, 1.981, 5.663], [2.794, 10.474, 6.327], [9.833, 9.723, 6.074], [7.792, 6.409, 5.224], [10.168, 1.165, 11.541], [7.182, 10.464, 13.68], [3.943, 6.858, 6.435], [9.826, 0.93, 9.973], [7.516, 4.09, 8.847], [8.638, 5.913, 12.107], [2.828, 7.73, 5.621], [3.059, 2.506, 7.45], [2.815, 0.906, 7.679], [4.672, 9.792, 14.201], [7.429, 2.015, 18.452], [9.197, 8.105, 20.155], [1.752, 4.908, 17.462], [4.905, 9.404, 17.114], [0.495, 5.68, 23.345], [8.644, 8.774, 15.227], [8.431, 2.575, 16.57], [0.68, 3.871, 19.083], [2.246, 8.344, 22.241], [7.494, 5.68, 23.345], [9.996, 0.209, 18.784], [8.583, 8.498, 11.395], [7.496, 6.933, 21.762], [5.207, 0.227, 19.454], [9.244, 8.344, 22.244], [3.888, 7.117, 18.264], [7.493, 4.209, 21.958], [5.741, 3.093, 22.248], [0.494, 9.459, 21.958], [9.243, 4.532, 23.773], [7.496, 0.428, 23.351], [7.492, 1.682, 21.77], [9.66, 2.342, 15.029], [0.494, 0.427, 23.352], [5.749, 9.781, 23.773], [2.244, 4.53, 23.775], [6.17, 0.35, 17.716], [2.243, 2.972, 20.114], [7.497, 9.461, 21.954], [5.652, 8.213, 20.085], [6.202, 3.983, 18.51], [0.243, 5.56, 15.401], [5.739, 1.725, 23.724], [2.722, 0.33, 19.24], [2.242, 6.973, 23.713], [7.36, 7.48, 19.527], [5.744, 6.976, 23.715], [3.993, 5.68, 23.344], [1.272, 0.404, 17.779], [3.991, 4.207, 21.955], [9.242, 9.779, 23.776], [9.246, 1.723, 23.724], [10.015, 5.965, 13.59], [5.836, 7.484, 14.737], [3.824, 8.951, 19.231], [2.242, 1.72, 23.726], [9.113, 9.32, 17.251], [5.742, 4.535, 23.77], [3.906, 1.926, 19.651], [1.915, 5.594, 19.794], [10.314, 7.776, 17.765], [2.242, 3.09, 22.25], [0.494, 6.932, 21.76], [3.994, 6.933, 21.76], [2.247, 9.778, 23.771], [7.055, 3.943, 16.652], [9.247, 6.974, 23.717], [1.38, 2.338, 17.631], [2.153, 8.317, 20.13], [0.494, 1.68, 21.768], [5.662, 2.928, 20.149], [2.298, 9.048, 17.558], [9.242, 3.092, 22.249], [0.494, 7.17, 19.656], [3.991, 1.681, 21.768], [5.747, 8.344, 22.241], [7.608, 9.75, 18.707], [3.996, 0.428, 23.351], [3.999, 9.46, 21.957], [9.474, 2.78, 20.033], [8.506, 1.102, 19.859], [0.494, 4.207, 21.958], [3.086, 3.21, 15.251], [1.056, 3.614, 15.765], [2.86, 0.514, 16.002], [7.894, 0.554, 16.396], [7.656, 7.52, 17.225], [0.953, 2.09, 11.824], [3.07, 5.619, 18.44], [9.408, 5.87, 17.042], [7.077, 0.55, 11.409], [9.176, 0.325, 14.391], [9.949, 5.526, 19.164], [7.437, 7.504, 15.404], [0.026, 10.329, 16.216], [0.234, 7.627, 12.748], [3.367, 9.29, 16.231], [9.822, 3.734, 17.358], [0.688, 4.416, 13.042], [4.725, 1.969, 17.583], [4.28, 4.371, 18.412], [3.959, 1.964, 15.958], [8.334, 6.1, 14.936], [7.073, 5.596, 19.098]]}, "structure_after_r2SCAN": {"cell_angstrom": [10.5, 10.5, 29.0], "elements": "O O O Si O Si O Si O O O Si Si O Si O Si O O Si O O O Si Si O O O Si Si O Si O Si O Si O Si O Si O O Si O Si O O O O Si O O O O O O O O O O Si O Si O Si O O O O O Si O O O O O Hf O Hf Hf Hf Hf O O O O Hf O O Hf O O Hf O O Hf O O Hf O O O Hf O O O O Hf O Hf Hf O O O Hf O Hf O Hf O Hf O O Hf O O O O O O O O O O Hf Hf O Hf O Hf O O Hf O O Lu O O O O Ge Lu Lu Lu O Ge O O Ge O O O O Ge O O", "tags": "0001011001011100000101101101110001101010100110110100101011000011010100011111211122112121222222122211211121212212221112121112222121121121221221121111111111111111111111", "positions_angstrom": [[5.747, 2.725, 7.568], [1.735, 3.892, 5.599], [0.318, 4.396, 7.746], [6.27, 3.028, 9.069], [6.294, 5.914, 7.428], [3.749, 4.579, 10.345], [4.326, 6.071, 10.667], [0.259, 4.372, 6.118], [9.318, 0.576, 5.338], [5.21, 1.239, 12.151], [5.131, 6.697, 5.332], [10.126, 8.746, 11.636], [1.067, 4.927, 9.075], [3.92, 7.864, 12.527], [8.843, 1.992, 5.998], [10.344, 5.91, 5.715], [7.461, 5.685, 8.53], [9.013, 8.357, 5.978], [1.593, 8.544, 7.702], [4.868, 7.456, 11.28], [6.5, 4.325, 5.377], [5.179, 8.665, 10.146], [10.35, 10.232, 12.291], [5.953, 2.95, 5.979], [1.348, 8.036, 9.21], [6.306, 7.341, 12.018], [3.918, 0.04, 8.564], [0.453, 4.22, 10.391], [1.222, 3.73, 11.754], [4.075, 8.915, 8.944], [9.634, 3.344, 5.508], [9.035, 6.769, 6.18], [1.346, 0.962, 8.37], [4.292, 8.386, 14.005], [2.833, 3.984, 11.573], [6.416, 5.857, 5.799], [0.313, 8.796, 10.175], [2.049, 9.017, 6.219], [6.801, 1.698, 9.72], [10.226, 0.905, 8.401], [7.276, 6.626, 9.804], [4.352, 7.884, 7.671], [3.193, 3.701, 6.327], [0.863, 6.52, 9.183], [7.716, 7.043, 11.296], [0.735, 9.336, 5.362], [2.813, 8.342, 9.814], [5.028, 3.707, 9.903], [9.304, 1.963, 7.567], [5.412, 0.725, 13.648], [8.743, 6.346, 7.752], [9.842, 10.011, 7.674], [3.006, 8.208, 14.993], [4.4, 3.028, 5.414], [8.693, 1.562, 12.22], [3.531, 5.275, 6.808], [2.667, 4.677, 9.134], [5.178, 1.731, 14.922], [7.236, 1.981, 5.663], [2.794, 10.474, 6.327], [9.833, 9.723, 6.074], [7.792, 6.409, 5.224], [10.093, 1.203, 11.533], [6.928, 10.651, 13.595], [3.943, 6.858, 6.435], [9.815, 0.955, 9.958], [7.516, 4.09, 8.847], [8.558, 5.909, 11.998], [2.828, 7.73, 5.621], [3.059, 2.506, 7.45], [2.815, 0.906, 7.679], [4.403, 9.994, 13.997], [7.127, 2.251, 18.376], [8.893, 8.348, 20.058], [1.42, 5.13, 17.411], [4.62, 9.635, 17.014], [0.179, 5.938, 23.251], [8.395, 9.018, 15.164], [8.124, 2.827, 16.511], [0.354, 4.107, 19.039], [1.93, 8.603, 22.146], [7.178, 5.939, 23.251], [9.69, 0.457, 18.701], [8.499, 8.53, 11.344], [7.18, 7.192, 21.667], [4.914, 0.488, 19.365], [8.928, 8.602, 22.149], [3.576, 7.334, 18.194], [7.177, 4.468, 21.863], [5.426, 3.352, 22.153], [0.178, 9.718, 21.863], [8.927, 4.791, 23.678], [7.18, 0.687, 23.257], [7.176, 1.941, 21.675], [9.362, 2.604, 14.97], [0.179, 0.686, 23.257], [5.433, 10.04, 23.678], [1.928, 4.789, 23.681], [5.876, 0.564, 17.648], [1.934, 3.215, 20.023], [7.181, 9.72, 21.86], [5.355, 8.468, 19.992], [5.873, 4.222, 18.4], [0.02, 5.743, 15.344], [5.423, 1.984, 23.63], [2.443, 0.566, 19.158], [1.927, 7.232, 23.619], [7.053, 7.695, 19.468], [5.428, 7.234, 23.621], [3.677, 5.939, 23.249], [0.977, 0.632, 17.733], [3.675, 4.466, 21.861], [8.926, 10.038, 23.681], [8.93, 1.982, 23.63], [9.869, 6.037, 13.52], [5.597, 7.73, 14.711], [3.523, 9.175, 19.161], [1.926, 1.979, 23.632], [8.836, 9.548, 17.197], [5.426, 4.793, 23.675], [3.603, 2.188, 19.546], [1.606, 5.832, 19.737], [10.055, 8.015, 17.679], [1.926, 3.349, 22.156], [0.178, 7.191, 21.666], [3.679, 7.192, 21.666], [1.931, 10.037, 23.676], [6.772, 4.208, 16.565], [8.931, 7.232, 23.623], [1.089, 2.55, 17.558], [1.837, 8.58, 20.036], [0.178, 1.939, 21.674], [5.356, 3.177, 20.048], [2.004, 9.276, 17.474], [8.926, 3.351, 22.155], [0.192, 7.408, 19.58], [3.675, 1.94, 21.674], [5.431, 8.603, 22.147], [7.313, 9.97, 18.621], [3.681, 0.686, 23.256], [3.683, 9.719, 21.863], [9.153, 3.012, 19.95], [8.183, 1.337, 19.792], [0.178, 4.466, 21.864], [2.785, 3.41, 15.148], [0.781, 3.79, 15.716], [2.595, 0.721, 15.877], [7.597, 0.804, 16.307], [7.424, 7.712, 17.132], [0.865, 2.133, 11.863], [2.75, 5.838, 18.372], [9.177, 6.111, 16.961], [6.982, 0.508, 11.339], [8.902, 0.564, 14.38], [9.627, 5.772, 19.101], [7.219, 7.721, 15.311], [-0.249, 10.566, 16.153], [0.142, 7.663, 12.691], [3.073, 9.506, 16.151], [9.52, 3.962, 17.31], [0.598, 4.489, 13.033], [4.466, 2.184, 17.42], [3.937, 4.559, 18.319], [3.698, 2.16, 15.798], [8.143, 6.352, 14.792], [6.699, 5.83, 19.028]]}, "run_times": ["melt and quench of 2 cells with the learned potential PET-MAD, 64 runs (166 atoms): 2,081 to 5,269 s each on 4 vCPUs (AMD EPYC, Intel Xeon).", "r²SCAN relaxation, 128 runs (166 atoms): 111 to 739 s each on 16 vCPUs (AMD EPYC, Intel Xeon).", "HSE06 single point, 4 runs (166 atoms): 415 to 2,049 s each on 16 vCPUs (AMD EPYC, Intel Xeon)."]}